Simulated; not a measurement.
{"formula": "WO(P2O7)", "space_group": "C2/m", "property": "point defect", "of": {"defect": "interstitial Cu"}, "method": {"name": "HSE06 supercell at one k-point, with the atoms held where r²SCAN+rVV10 left them after a search in PBEsol, and corrected for its size", "program": "VASP 6.6.1, with our DFT code for the band gap and the permittivities, and pydefect 0.10.1 for the correction"}, "notes": ["Charges from +3 to −1 were calculated, in a supercell of 88 atoms whose images lie 9.5 Å apart. There, at one mean-value k-point, away from Γ, VASP relaxed eleven defect structures with PBEsol, and then, with r²SCAN+rVV10, the best at each charge that the defect held. A relaxation stops, often at its first step in the second functional, once it is predicted to gain under 4 meV more in the first or 8 meV in the second, and that gain is counted. One that runs out of steps may have up to 50 meV left. The size correction (after Kumagai and Oba) uses a static permittivity of 4.6 to 14.0 by axis.", "Where Cu has a partly filled d or f shell, its levels are less sure, since its structures and spins come from semilocal functionals, and a hybrid too can misplace such a shell.", "Each charge's spin was chosen at a k-point that splits degenerate levels, and in PBEsol unless another came close there, so a higher one may be the true one. Only its likeliest places were calculated, so a lower one may have been missed. Only the nearest neighbours are listed, so longer bonds may be left out.", "In such a compound of W, HSE06's gap may be too wide as well as too narrow, and the levels' depths err with it.", "The remaining notes are on the crystal's structure and ground state.", "The gap in r²SCAN+rVV10 is typically 20 to 30% too narrow, by our tests."], "structure": {"cell": {"a": 15.392, "b": 5.148, "c": 6.901, "beta": 102.55}, "sites": [["W", "4i", 0.0996, 0, 0.2943], ["P", "4i", 0.3365, 0, 0.9531], ["P", "4i", 0.3406, 0, 0.3866], ["O", "4i", 0.0126, 0, 0.7554], ["O", "4i", 0.2424, 0, 0.3611], ["O", "4i", 0.24, 0, 0.8814], ["O", "4i", 0.3733, 0, 0.1872], ["O", "8j", 0.112, 0.2648, 0.1089], ["O", "8j", 0.1142, 0.2621, 0.5012]], "relaxed_in": "r²SCAN+rVV10", "starting_structure": "a calculated one from the Materials Project"}, "values": {"host_band_gap_eV": 3.59, "stable_charges": [2, 1, 0], "further_charges_may_be_stable": true, "transition_levels": [{"charges": "+2/+1", "above_valence_band_eV": 1.99, "below_conduction_band_eV": 1.6}, {"charges": "+1/0", "above_valence_band_eV": 3.04, "below_conduction_band_eV": 0.55}]}, "ground_state": {"method": "r²SCAN+rVV10", "program": "our DFT code", "energy_above_hull_meV_per_atom": 0, "magnetic_order": "none"}, "notes_on_the_results": {"notes": ["VASP then ran HSE06 on three of the defect's structures and on the perfect cell, with the atoms held. Those are the states that were stable in r²SCAN or might become so, with any other spin that lay lowest in PBEsol but that neither of the two could hold, and the hybrid hasn't tested any other charge. The valence-band top is the perfect cell's highest level, moved by r²SCAN's step from its k-point to the true top, and the gap of 3.6 eV is HSE06's by our DFT code. These values leave out spin–orbit coupling, which hardly changes the ground state's gap.", "As the Fermi level rises through the gap, the defect's charge goes from +2 to +1, then 0. (+2/+1) lies 1.99 eV above the valence-band top and 1.60 eV below the conduction-band bottom. (+1/0) lies 3.04 eV above the valence-band top and 0.55 eV below the conduction-band bottom. No negative state was found to be stable in the gap (but no starting structure put a second electron into the first one's distortion).", "Counting from the valence-band top, the study from r²SCAN+rVV10's energies, in the same gap, has (+2/+1) at 1.70 eV; (+1/0) at 2.89 eV. That study's energy at a charge of 0 isn't plain r²SCAN's, whose self-interaction tends to spread a carrier. The trapped electron's energy is taken from its orbital, as calculated in the same structure without that carrier.", "At a charge of +1, it has 2 O at 1.80 to 1.86 Å. At a charge of 0, with one unpaired electron and 72% of the atoms' spin on one W, it has 2 O at 1.80 to 1.86 Å. At a charge of +2, with one unpaired electron and 82% of the atoms' spin on one Cu, it has 2 O at 1.81 to 1.83 Å.", "With self-interaction taken out, the study in r²SCAN traps an electron 0.71 eV from the conduction-band bottom, at a charge of 0. Methods can differ by half an eV or more on such a carrier, even on one structure."], "on_the_method": {"known_error": "This sort of defect wasn't checked systematically, but donors' levels deeper than 0.1 eV were 0.3 eV from measured ones on average, and anion vacancies' 0.5 eV."}}, "run_times": {"this_property": ["Our DFT code, r²SCAN single point (22 atoms, 48 k-points): 15 s on 4 vCPUs (AMD EPYC).", "Our DFT code, r²SCAN single point (22 atoms, 144 k-points): 9 s on 16 vCPUs (AMD EPYC).", "Our DFT code, r²SCAN single point with band energies, 2 runs (22 atoms, 48 k-points): 7 s (bands at 38 k-points) and 10 s (bands at 78 k-points) on 16 vCPUs (AMD EPYC).", "Our DFT code, HSE06 single point with band energies (22 atoms, 48 k-points, bands at 2 k-points): 2.2 min on 16 vCPUs (AMD EPYC).", "Our DFT code, r²SCAN single point with band energies (22 atoms, 100 k-points, bands at 4 k-points): 8 s on 16 vCPUs (AMD EPYC).", "Our DFT code, r²SCAN DFPT Γ-point phonons, permittivity and Born charges with their ground state (22 atoms, 72 k-points, further k-points of its own for the field's response): 71 s on 16 vCPUs (AMD EPYC).", "pydefect, finite-size charge corrections, 22 runs: 2 to 6 s each on 4 vCPUs (AMD EPYC), summing to 76 s.", "Its runs, timed or not, include those on the perfect crystal, and the semilocal search for the defect's structures."]}}